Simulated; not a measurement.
{"formula": "La2Fe5B4", "space_group": "Fmmm", "property": "magnetocrystalline anisotropy and orbital moments", "method": {"name": "r²SCAN with spin–orbit coupling, in the projected form, by second variation, summed by tetrahedra, without the spins' canting", "program": "dft", "known_error": "On 20 ferromagnetic metals in our tests, given their measured structures and orders, it had the measured easy direction for 16 and the anisotropy constant within a factor of two for 10, but another order can reverse its sign. r²SCAN has no unique form for spins that can tilt. On 60 random magnets with small cells, in the DFT code but with smearing, older PAW data and coarser k-meshes, the spin–orbit part in its multicollinear form, which we trust less, differed from the projected form's by a median of 21%, and had the other sign for 6."}, "notes": ["In the calculated order, spins are parallel out to 2.62 Å, and opposed in all of the Fe2–Fe3 pairs at 2.74 Å and in none of the Fe1–Fe2 pairs at 2.79 Å. An element's sites are numbered as they come in the structure. The real crystal's pattern can be another.", "The anisotropy is for 0 K, and includes the dipolar energy. We haven't tested the orbital moments against measurements.", "The remaining notes are on the crystal's structure and ground state.", "r²SCAN puts the magnetic metals Cr, Fe and Co too low in energy beside many of their compounds, so one that has been made can seem unstable, most of all where that element is among its competing phases.", "r²SCAN can give a metal moments that are too large, or that the real one lacks, and can choose the wrong order."], "caution": "Some of these results are doubtful; see the notes after them.", "values": {"anisotropy_constant_MJ_per_m3": 0.028, "anisotropy_energy_meV_per_magnetic_atom": 0.0049, "easy_axis": "a", "hard_axis": "b", "direction_is_clear_of_the_k_point_error": false, "spin_magnetisation_T": 0.42, "orbital_moments_μB": {"spins along a": {"La": -0.001, "Fe1": 0.035, "Fe2": 0.032, "Fe3": 0.024}, "spins along c": {"La": 0.005, "Fe1": 0.071, "Fe2": 0.059, "Fe3": 0.024}}}, "structure": {"cell": {"a": 5.248, "b": 9.832, "c": 10.959}, "sites": [["La", "8i", 0, 0, 0.3498], ["Fe", "4a", 0, 0, 0], ["Fe", "8e", 0.25, 0.25, 0], ["Fe", "8f", 0.25, 0.25, 0.25], ["B", "16m", 0, 0.1664, 0.1319]], "relaxed_in": "r²SCAN", "starting_structure": "a calculated one from the Alexandria database"}, "ground_state": {"method": "r²SCAN", "program": "dft", "energy_above_hull_meV_per_atom": 104, "magnetic_order": "ferrimagnetic"}, "notes_on_the_results": {"notes": ["Spin–orbit coupling is added to the collinear state by second variation. In r²SCAN the spin moments within atomic spheres are La −0.06, Fe1 2.44, Fe2 2.29, Fe3 −0.79 μB.", "The easiest direction comes out as a. Spins along c cost 0.0049 meV per magnetic atom more, and along b, the hardest, 0.0171. The barrier between the first two is K = 0.0277 MJ/m³, to within about 0.0190 from the k-points and how they are summed. K is too near its error, so which direction is easier isn't settled.", "In meV per magnetic atom, the energy along c less that along a is made of −0.0323 from spin–orbit coupling in second variation with smearing, −0.0009 from removing the smearing and +0.0380 from the dipolar fields between the atoms (without a sample's shape). Half the change in each element's spin–orbit energy is La +0.0646, Fe −0.0951, B −0.0001. That splits what two elements cause together equally between them, and would add up to the first part if second order were exact.", "Orbital moments are means over a site's atoms, projected on orthogonalised (Löwdin) atomic orbitals, in second variation, and positive where parallel to the atom's spin.", "The anisotropy field 2|K|/M would be 0.166 T and the hardness 0.45, but no field, magnetic hardness or energy product is given as a value, since K's sign isn't settled.", "The dipolar part is summed over the spin density of the run without spin–orbit coupling. It leaves out each atom's field on itself, taking an atom to be all the points that lie nearest to it. With touching spheres as the atoms, it would be +0.0334 meV per magnetic atom, in place of +0.0380.", "In its projected form, r²SCAN sees the spin density only along the direction that is being tested, so a tilt of the spins away from that direction has no exchange field. Symmetry lets the spins cant when they lie along some of these directions. The projected form leaves out the energy of that canting, which can exceed the whole anisotropy, and reverse its sign.", "The finest k-mesh has 2,744 points. The directions' energies are summed on it by tetrahedra, which have no smearing but converge more slowly with the k-mesh. The density, the spin and orbital moments and the elements' shares have a Gaussian smearing of 0.1 eV. The PAW data and the cutoff, of 561 eV, are the defaults of the DFT code.", "The remaining notes are on the crystal's structure and ground state.", "Another structure of this formula, one built by analogy with a form of La₂Ni₅B₄, in space group C2/m, lies 6 meV per atom below the crystal."]}, "run_times": {"this_property": ["r²SCAN single point (11 atoms, 7×7×7 k-mesh, spin-polarised): 52 s on 4 vCPUs (Intel Xeon).", "NumPy and SciPy, dipolar sum over the spin density: 9 s on 4 vCPUs (Intel Xeon).", "r²SCAN single point with force-theorem magnetic anisotropy, continued from the converged state (11 atoms, 7×7×7 k-mesh, 14×14×14 k-mesh for the non-self-consistent bands, spin-polarised): 7.0 min on 4 vCPUs (Intel Xeon).", "Together these used 32 vCPU-minutes."]}}